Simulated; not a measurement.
{"formula": "Ti2AuIn", "space_group": "Pmmn", "property": "Mössbauer parameters", "of": {"nucleus": "197Au"}, "method": {"name": "r²SCAN", "program": "dft", "known_error": "Those of linear gold(I) were 11 to 38% too small, and those of square-planar gold(III) up to 1.9 mm/s off, most of all where the measured one is near zero. These runs use the DFT code's usual PAW data, as the ground state did."}, "notes": ["The hyperfine field rests on the calculated magnetic order, leaves out its orbital and dipolar parts, which can be as large, and isn't given as a value. It has hardly been tested at this nucleus, and may be several times off.", "Spin–orbit coupling is left out, which can move the gradients at and beside Au and In. In our tests it moved some heavy elements' by next to nothing, and Bi's in Bi₂Se₃ by over half.", "The gradients are those of the magnetic state, whose order, uneven filling of the orbitals or slight distortion can give a site a gradient or an asymmetry that the structure's symmetry forbids.", "Where the asymmetry is near 1, the signs and Vzz's axis say little.", "The line was fitted to shifts from −1.47 to +2.45 mm/s, so one outside that range may be further off.", "The remaining notes are on the crystal's structure and ground state.", "r²SCAN can give a metal moments that are too large, or that the real one lacks, and can choose the wrong order."], "values": {"sites": {"Au": {"isomer_shift_mm_per_s": null, "quadrupole_splitting_mm_per_s": -0.98, "Vzz_1e21_V_per_m2": -8.35, "asymmetry": 0.83, "Vzz_axis": "along c", "contact_hyperfine_field_T": null}}}, "structure": {"origin_choice": 2, "cell": {"a": 4.688, "b": 5.975, "c": 5.143}, "sites": [["Ti", "4e", 0.25, 0.5013, 0.1553], ["Au", "2a", 0.25, 0.25, 0.6683], ["In", "2b", 0.25, 0.75, 0.6555]], "relaxed_in": "r²SCAN", "starting_structure": "a calculated one from the Open Quantum Materials Database"}, "ground_state": {"method": "r²SCAN", "program": "dft", "energy_above_hull_meV_per_atom": 0, "magnetic_order": "antiferromagnetic"}, "notes_on_the_results": {"notes": ["The parameters are for atoms at rest. Velocities are for the γ ray of 77.3 keV. The splitting has the sign of eQVzz, for the ground level's tabulated quadrupole moment Q of +547 mb (Stone, IAEA, INDC(NDS)-0833, 2021).", "At Au the isomer shift comes out as +3.83 mm/s.", "At Au the calculation gives a contact hyperfine field of size 60.4 T.", "By Löwdin's projections in the DFT code, Au's d orbitals hold 9.56 electrons, and dxy + dx²−y² − (dxz + dyz)/2 − dz² is +0.01, with z along the axis of Vzz. These counts move charge from anions to cations, so they compare only between sites with like neighbours, and to about 0.03 electron. A positive imbalance makes Vzz more positive, but uneven p orbitals, which aren't counted, often outweigh it.", "The isomer shift is against a source in Pt, from the density at the nucleus by a straight line that is fitted to the measured shifts of 12 sites. It misses those by nearly a fifth of their range, so the shift isn't given as a value."]}, "run_times": {"this_property": ["r²SCAN single point with electric field gradients (16 atoms, 660 k-points, spin-polarised): 2.3 min on 16 vCPUs (Intel Xeon).", "r²SCAN single point with electric field gradients on a coarser k-mesh as a check (16 atoms, 336 k-points, spin-polarised): 65 s on 16 vCPUs (Intel Xeon).", "r²SCAN single point (16 atoms, 336 k-points, spin-polarised): 47 s on 16 vCPUs (Intel Xeon).", "Together these used 66 vCPU-minutes."]}}